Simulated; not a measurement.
{"formula": "Cs2In2(Te4O10)(TeO3)2", "space_group": "P-1", "property": "relaxed structure and ground state", "method": {"name": "r²SCANh", "program": "dft", "in_general": "The crystal is relaxed with density functional theory in a plane-wave PAW code, using r²SCANh, a hybrid of r²SCAN with a tenth of exact exchange, with spin. DFT starts from a learned potential's guess (PET-MAD or PET-OMat) where that lies near the starting structure, and from the starting structure too where the guess goes far. A few collinear magnetic orders are tried wherever a moment survives, and the relaxation keeps the starting symmetry unless such an order lowers it. All this is at 0 K, for perfectly ordered crystals, without zero-point energy, spin–orbit coupling, a Hubbard U or long-range dispersion forces. Here r²SCAN relaxes each crystal first and searches its magnetic orders. r²SCANh then relaxes it again on a coarser k-mesh, and its energy is corrected to the usual mesh by the change that r²SCAN shows between the two. That leaves an error of about 2 meV per atom in an insulator, and up to 20 in a metal. Where both functionals give a crystal no moments and a gap of over 0.15 eV, and r²SCAN shows that the coarser mesh displaces its structure, that is corrected in the same way."}, "notes": ["Its formula, as written here, counts as 2 formula units."], "structure": {"cell": {"a": 5.821, "b": 7.84, "c": 11.33, "alpha": 79.2, "beta": 89.47, "gamma": 70.24}, "sites": [["Cs", "2i", 0.1737, 0.6137, 0.3385], ["In", "1a", 0, 0, 0], ["In", "1f", 0.5, 0, 0.5], ["Te", "2i", 0.0704, 0.8281, 0.6522], ["Te", "2i", 0.2175, 0.5154, 0.9206], ["Te", "2i", 0.4857, 0.0222, 0.1654], ["O", "2i", 0.1095, 0.4734, 0.1008], ["O", "2i", 0.169, 0.2212, 0.4282], ["O", "2i", 0.1673, 0.7623, 0.919], ["O", "2i", 0.2243, 0.5801, 0.7347], ["O", "2i", 0.2413, 0.1256, 0.9015], ["O", "2i", 0.2776, 0.8925, 0.1464], ["O", "2i", 0.2868, 0.8181, 0.5303], ["O", "2i", 0.4116, 0.0764, 0.6733]], "relaxed_in": "r²SCANh", "starting_structure": "a measured one from the Crystallography Open Database", "before_relaxation": {"space_group": "P-1", "cell": {"a": 5.808, "b": 7.746, "c": 11.288, "alpha": 79.55, "beta": 89.42, "gamma": 69.38}, "sites": [["Cs", "2i", 0.1813, 0.61, 0.3391], ["In", "1a", 0, 0, 0], ["In", "1f", 0.5, 0, 0.5], ["Te", "2i", 0.0766, 0.8259, 0.6523], ["Te", "2i", 0.2215, 0.5085, 0.9205], ["Te", "2i", 0.4861, 0.0241, 0.1659], ["O", "2i", 0.1107, 0.465, 0.1026], ["O", "2i", 0.1648, 0.2218, 0.4293], ["O", "2i", 0.184, 0.7561, 0.9228], ["O", "2i", 0.2338, 0.5731, 0.7342], ["O", "2i", 0.2395, 0.1287, 0.9023], ["O", "2i", 0.2743, 0.8955, 0.1481], ["O", "2i", 0.2936, 0.8137, 0.5306], ["O", "2i", 0.4068, 0.0767, 0.6727]]}}, "values": {"volume_Å3_per_atom": 18.35, "density_g_per_cm3": 5.28, "formation_energy_eV_per_atom": -1.378, "band_gap_eV": 4.32, "least_direct_gap_eV": 4.38, "magnetic_order": "none"}, "measured": ["Measured at 298 K: a = 5.808 Å, b = 7.746 Å, c = 11.288 Å, α = 79.55°, β = 89.42° and γ = 69.38° (Bae et al., Inorganic Chemistry, 2014; COD 4341257). The relaxed volume is 2.3% larger. In the measured cell, the relaxed fractional coordinates put every atom within 0.10 Å of its measured place."], "notes_on_the_results": {"notes": ["Relaxed Cs₂In₂(Te₄O₁₀)(TeO₃)₂ (its formula unit is taken as CsInTe₃O₈): space group P-1, 26 atoms in the primitive cell, 18.35 Å³ per atom, 5.28 g/cm³", "Neighbours: Cs has 10 O at 2.99 to 3.81 Å [1 more O at 3.95 Å]. In1 and In2 have 6 O at 2.15 to 2.17 Å [InO₆ octahedron, angles 87 to 93°]. Te1 and Te3 have 3 O at 1.86 to 1.90 Å [TeO₃ trigonal pyramid]. Te2 has 4 O at 1.85 to 2.13 Å. O1 has 2 Te at 1.89 and 2.13 Å (103° apart) and 1 Cs at 3.16 Å. O2 and O7 have 1 Te at 1.86 Å, 1 In at 2.15 to 2.17 Å (Te–O–In 120 to 122°) and 2 Cs (1 at 3.06 to 3.13 and 1 at 3.48 to 3.81 Å). O3 has 1 Te at 1.85 Å and 1 In at 2.16 Å (Te–O–In 148°). O4 has 2 Te at 1.90 and 2.08 Å (120° apart) and 2 Cs at 3.35 and 3.48 Å. O5 and O8 have 1 Te at 1.86 to 1.87 Å, 1 In at 2.16 to 2.17 Å (Te–O–In 119 to 138°) and 1 Cs at 3.44 to 3.48 Å. O6 has 1 Te at 1.86 Å, 1 In at 2.16 Å (Te–O–In 119°) and 1 Cs at 2.99 Å. The shortest Cs–Te distance is 4.14 Å.", "Formation energy: −1.378 eV per atom, from bcc Cs (space group Im-3m), tetragonal In (space group I4/mmm), trigonal Te (space group P3_121) and O₂ molecules.", "Magnetism: no moments.", "r²SCAN had relaxed the crystal to 18.42 Å³ per atom.", "Band gap (r²SCANh): 4.32 eV, indirect, from a point near k = (0.2, 0.54, 0.46) to a point near k = (0.5, 0.3, 0.22). The least direct gap is 4.38 eV, at a point near k = (0.42, 0.62, 0.52). On this structure r²SCAN's gap is 3.60 eV, and its least direct gap is 3.66 eV. Here k is in the reciprocal axes of the conventional cell."]}, "run_times": {"this_calculation": ["The learned potential PET-MAD, first guess at the structure, which DFT may not use (26 atoms): 19 s on 4 vCPUs (Intel Xeon).", "r²SCAN single point, 3 runs (26 atoms): from 10 s (24 k-points, spin-polarised) to 14 s (100 k-points) on 16 vCPUs (AMD EPYC), summing to 38 s.", "r²SCAN single point (26 atoms, 8 k-points): 8 s on 4 vCPUs (AMD EPYC).", "r²SCAN relaxation (26 atoms, 24 k-points, 7 steps): 12 s on 16 vCPUs (AMD EPYC).", "r²SCANh relaxation (26 atoms, 8 k-points, 7 steps): 61 s on 16 vCPUs (AMD EPYC).", "r²SCAN single point with band energies, 4 runs (26 atoms, 24 k-points): from 7 s (bands at 15 k-points) to 22 s (bands at 111 k-points) on 16 vCPUs, summing to 63 s.", "r²SCANh single point with band energies (26 atoms, 18 k-points, bands at 3 k-points): 31 s on 16 vCPUs (AMD EPYC).", "Together these used 56 vCPU-minutes."]}}